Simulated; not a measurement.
{"formula": "Nb2Mn3Ru", "space_group": "P6_3/mmc", "property": "magnetocrystalline anisotropy and orbital moments", "method": {"name": "r²SCAN with spin–orbit coupling, in the projected form, by second variation, summed by tetrahedra, without the spins' canting", "program": "dft", "known_error": "On 20 ferromagnetic metals in our tests, given their measured structures and orders, it had the measured easy direction for 16 and the anisotropy constant within a factor of two for 10, but another order can reverse its sign. r²SCAN has no unique form for spins that can tilt. On 60 random magnets with small cells, in the DFT code but with smearing, older PAW data and coarser k-meshes, the spin–orbit part in its multicollinear form, which we trust less, differed from the projected form's by a median of 21%, and had the other sign for 6."}, "notes": ["These values belong to the calculated collinear order, which may well not be the real one, and another order would have others.", "The anisotropy is for 0 K, and includes the dipolar energy. We haven't tested the orbital moments against measurements.", "The remaining notes are on the crystal's structure and ground state.", "A non-collinear magnetic order, of which none was calculated, may be lower.", "r²SCAN can give a metal moments that are too large, or that the real one lacks, and can choose the wrong order.", "r²SCAN's large moments on Mn made several metals' volumes over 5% too large in our tests."], "caution": "Some of these results are doubtful; see the notes after them.", "structure": {"cell": {"a": 4.992, "c": 8.219}, "sites": [["Nb", "4f", "1/3", "2/3", 0.0651], ["Mn", "6h", 0.8291, 0.6582, 0.25], ["Ru", "2a", 0, 0, 0]], "relaxed_in": "r²SCAN", "starting_structure": "a calculated one, made by putting other elements into a structure from the Materials Project or the Crystallography Open Database and relaxing it with the learned potential PET-OMat"}, "values": {"anisotropy_constant_MJ_per_m3": 0.12, "anisotropy_energy_meV_per_magnetic_atom": 0.022, "easy_axis": "[−0.02 1 0]", "hard_axis": "c", "direction_is_clear_of_the_k_point_error": true, "orbital_moments_μB": {"spins along [−0.02 1 0]": {"Nb": -0.003, "Mn": 0.013, "Ru": 0.001}, "spins along [1 0.52 0]": {"Nb": -0.004, "Mn": 0.009, "Ru": 0.013}}}, "ground_state": {"method": "r²SCAN", "program": "dft", "energy_above_hull_meV_per_atom": 0, "magnetic_order": "antiferromagnetic"}, "notes_on_the_results": {"notes": ["In the calculated order, spins are opposed in 2/3 of the Mn–Mn pairs at 2.43 Å and in 2/3 at 2.56 Å. The real crystal's pattern can be another.", "Spin–orbit coupling is added to the collinear state by second variation. In r²SCAN the spin moments within atomic spheres are Nb ±0.09; Mn ±3.01, ±2.98 and ±2.93; Ru ±0.05 μB.", "The easiest direction is [−0.02 1 0]. Spins along [1 0.52 0] cost 0.0219 meV per magnetic atom more, and along c, the hardest, 0.0817. The barrier between the first two is K = 0.119 MJ/m³, to within about 0.039 from the k-points and how they are summed. The order has less symmetry than the crystal, and this is for the domain whose spins are reversed by the shortest step along [110] and kept by that along a.", "In meV per magnetic atom, the energy along [1 0.52 0] less that along [−0.02 1 0] is made of +0.0227 from spin–orbit coupling in second variation with smearing, −0.0145 from removing the smearing and +0.0137 from the dipolar fields between the atoms (without a sample's shape). Half the change in each element's spin–orbit energy is Nb +0.0468, Mn +0.0340, Ru −0.0623. That splits what two elements cause together equally between them, and would add up to the first part if second order were exact. The shares leave out what removing the smearing adds, so they are at best a rough guide to which element causes the anisotropy.", "Orbital moments are means over a site's atoms, projected on orthogonalised (Löwdin) atomic orbitals, in second variation, and positive where parallel to the atom's spin.", "The elements' parts nearly cancel, so second variation may be far off a self-consistent result.", "The dipolar part is summed over the spin density of the run without spin–orbit coupling. It leaves out each atom's field on itself, taking an atom to be all the points that lie nearest to it. With touching spheres as the atoms, it would be +0.0131 meV per magnetic atom, in place of +0.0137.", "In its projected form, r²SCAN sees the spin density only along the direction that is being tested, so a tilt of the spins away from that direction has no exchange field. Symmetry lets the spins cant when they lie along some of these directions. The projected form leaves out the energy of that canting, which can exceed the whole anisotropy, and reverse its sign.", "The finest k-mesh has 3,456 points. The directions' energies are summed on it by tetrahedra, which have no smearing but converge more slowly with the k-mesh. The density, the spin and orbital moments and the elements' shares have a Gaussian smearing of 0.1 eV. The PAW data and the cutoff, of 528 eV, are the defaults of the DFT code.", "The remaining notes are on the crystal's structure and ground state.", "In its magnetic order, a distortion strains the crystal by up to 1.1% and shifts atoms by up to 0.09 Å, which is averaged out in the structure that is given."]}, "run_times": {"this_property": ["r²SCAN single point (24 atoms, 128 k-points, spin-polarised): 59 s on 16 vCPUs (Intel Xeon).", "NumPy and SciPy, dipolar sum over the spin density: 16 s on 16 vCPUs (Intel Xeon).", "r²SCAN single point with force-theorem magnetic anisotropy, continued from the converged state, 2 runs (24 atoms, 128 k-points, spin-polarised): 12 min (1,024-point k-mesh for the non-self-consistent bands) and 24 min (3,456-point k-mesh for the non-self-consistent bands) on 16 vCPUs (Intel Xeon).", "Together these used 10 vCPU-hours."]}}